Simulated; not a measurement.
{"formula": "ScMgPtAg", "space_group": "F-43m", "property": "Bader charges", "method": {"name": "r²SCAN, with Bader's analysis of the density", "program": "our DFT code", "known_error": "In our tests on over 100 crystals, our DFT code's and VASP's mean charges of an element differed by 0.01 e in the median, and by about 0.3 e at most, in perchlorates, where our DFT code's match a calculation with all the electrons."}, "notes": ["A Bader charge is not an oxidation state: in a salt it's usually smaller, and in an alloy it also counts how the atoms share the space.", "Our own script averages the atoms' charges, and gives any maximum of the density on a bond between two like atoms of a non-metal or metalloid to those atoms.", "Electrons between the atoms, as in an electride, count as an atom's unless the density has a maximum there.", "The values leave out spin–orbit coupling."], "structure": {"cell": {"a": 6.553}, "sites": [["Sc", "4a", 0, 0, 0], ["Mg", "4b", 0.5, 0.5, 0.5], ["Pt", "4c", 0.25, 0.25, 0.25], ["Ag", "4d", 0.75, 0.75, 0.75]], "relaxed_in": "r²SCAN", "starting_structure": "a calculated one from the Open Quantum Materials Database"}, "values": {"mean_charges_e": {"Sc": 1.64, "Mg": 1.58, "Pt": -2.21, "Ag": -1.01}, "mean_basin_volumes_Å3": {"Sc": 10.6, "Mg": 5.8, "Pt": 30.6, "Ag": 23.4}}, "ground_state": {"method": "r²SCAN", "program": "our DFT code", "energy_above_hull_meV_per_atom": 41, "magnetic_order": "none"}, "run_times": {"this_property": ["Our DFT code, r²SCAN single point with Bader charges (4 atoms, 14×14×14 k-mesh): 13 s on 4 vCPUs (AMD EPYC)."]}}